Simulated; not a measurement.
{"formula": "BeTe", "space_group": "F-43m", "property": "an insulator's onset of absorption, refractive index and limiting solar efficiency", "method": {"name": "an absorption spectrum, starting from the crystal as relaxed in r²SCAN", "program": "dft", "settings": {"gap": "G0W0", "wavelength": 589, "thickness": 500}, "run_in": "r²SCAN", "by_quantity": ["optical gap: r²SCAN with independent particles and G₀W₀'s gap, where absorption reaches 1 per μm; by direct transitions alone, 1.82 eV above the indirect gap", "band gap: G₀W₀ from r²SCAN", "birefringence: r²SCAN with independent particles and G₀W₀'s gap, at 589 nm; in size", "birefringence: r²SCAN with independent particles and G₀W₀'s gap, at long wavelengths; in size", "electronic permittivity: r²SCAN with independent particles and G₀W₀'s gap", "refractive index: r²SCAN with independent particles and G₀W₀'s gap, at 589 nm", "refractive index: r²SCAN with independent particles and G₀W₀'s gap, at long wavelengths"], "in_general": "Direct transitions are summed as independent particles, usually on r²SCAN's bands, and all are moved by one shift, to the chosen method's least direct gap. Excitons, local fields, phonons and spin–orbit coupling are left out. Abbe numbers are typically a quarter too high, and absorption near the edge is often only half the measured. The DFT code gives the shifted dielectric function and the gap's transitions, from few k-points, since it interpolates by k·p theory. Our own scripts work out the absorption, indices, Kane energy and a film's limiting efficiency under NREL's ASTM G173 spectrum.", "caveats": ["A shift to G₀W₀'s gap, with no excitons to draw the absorption back down, tends to make the index and its dispersion too low, most where the gap is wide."]}, "notes": ["A shift to G₀W₀'s gap, with no excitons to draw the absorption back down, tends to make the index and its dispersion too low, most where the gap is wide. Our tests of the index and the Abbe number were with HSE06's gap."], "structure": {"cell": {"a": 5.658}, "sites": [["Be", "4a", 0, 0, 0], ["Te", "4c", 0.25, 0.25, 0.25]], "relaxed_in": "r²SCAN", "starting_structure": "a calculated one from the Materials Project"}, "values": {"photon_energy_at_which_absorption_reaches_1_per_μm_in_eV": "5.07 (by direct transitions alone, 1.82 eV above the indirect gap)", "height_of_the_onset_of_absorption_above_the_band_gap_in_eV": 1.82, "Kane_energy_of_the_transition_across_the_least_direct_gap_in_eV": 10.34, "spread_of_the_onset_of_absorption_between_polarisations_in_eV": 0, "absorption_coefficient_at_589_nm_in_per_μm": 0, "limiting_solar_efficiency_of_a_film_500_nm_thick_in_%": 0, "refractive_index_at_589_nm": 2.6, "refractive_index_at_589_nm_if_that_lies_below_the_direct_gap": 2.6, "long-wave_refractive_index_by_independent_particles": 2.49, "electronic_permittivity_by_independent_particles": 6.21, "birefringence_at_589_nm": 0, "birefringence_at_589_nm_if_that_lies_below_the_direct_gap": 0, "long-wave_birefringence_by_independent_particles": 0, "Abbe_number": 20.1, "band_gap_by_G₀W₀_to_which_the_spectrum_is_moved_in_eV": 3.26}, "notes_on_the_results": {"notes": ["Optical spectrum by independent particles, in the DFT code with r²SCAN, without excitons, local fields, phonons or spin–orbit coupling. Every transition is moved up by 1.03 eV, which makes the least direct gap the same as in G₀W₀ from r²SCAN, 5.07 eV. The band gap in G₀W₀ from r²SCAN is 3.26 eV, and without phonons nothing is absorbed between the two.", "The transition across r²SCAN's least direct gap, at Γ, is allowed: its Kane energy 2|p|²/m is 10.34 eV, as a mean over polarisations. Both ends of the gap are degenerate there, and the Kane energy is for one state at one end, summed over those at the other. If their numbers differ, that one state is at the end with fewer.", "Averaged over polarisations, absorption reaches 1 per μm (10⁴ cm⁻¹) at 5.07 eV, which is 1.82 eV above the band gap of 3.26 eV, and 10 per μm at 5.12 eV. At 589 nm (2.10 eV) there is none.", "Up to 12 eV, the mean ε₂ has a peak of 33 at 6.5 eV.", "With the ions held, the mean permittivity is 6.21 in the static limit, for a long-wave index of 2.49. At 589 nm the refractive index is 2.60. The index rises by 0.0797 from 656 to 486 nm, for an Abbe number of 20.1.", "So wide a gap takes little sunlight: a film 500 nm thick would have a limiting efficiency of 0.0%."]}, "run_times": {"this_calculation": ["G₀W₀@r²SCAN quasiparticle energies with their ground state, 6 runs (2 atoms): from 2 s (2×2×2 k-mesh, 112 bands, 100 eV screening cutoff) to 4.5 min (2×2×2 k-mesh, 1,521 bands, 600 eV screening cutoff) on 4 vCPUs (Intel Xeon), summing to 6.1 min.", "r²SCAN single point with band energies (2 atoms, 6×6×6 k-mesh, bands at 9 k-points): 1 s on 4 vCPUs (Intel Xeon).", "r²SCAN single point with independent-particle optics, 2 runs (2 atoms, 7×7×7 k-mesh): 2 s (1 k-point for the optics, 6 empty bands) and 4 s (10 empty bands) on 4 vCPUs (Intel Xeon).", "Together these used 25 vCPU-minutes."]}}